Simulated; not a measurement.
{"formula": "TlHgCl3", "space_group": "Pnma", "property": "lattice thermal conductivity", "of": {"temperature_K": 300}, "method": {"name": "the phonons' Boltzmann equation with three-phonon, four-phonon and isotope scattering, and wave-like tunnelling between branches, on forces from r²SCAN+rVV10", "program": "The DFT code, phono3py 4.13 and FourPhonon 1.3, with our own scripts for the force constants", "known_error": "In our tests near 300 K, some in PBEsol, crystals that were too anharmonic for this method or had imaginary modes came out at 0.3 to 4 times the measured value."}, "notes": ["The crystal is taken as perfectly ordered, and any mixing of its elements on one kind of site, as in a solid solution, would usually lower the conductivity, and greatly if their masses differ widely.", "Wavevectors q are in the reciprocal axes of the conventional cell.", "The vibrations are calculated without spin–orbit coupling, which can shift them with such heavy atoms.", "The remaining notes are on the crystal's structure and ground state.", "Without spin–orbit coupling, the gap in r²SCAN+rVV10 of a halide of Tl or Pb is typically about 10% too narrow."], "caution": "Some of these results are doubtful; see the notes after them.", "values": {"conductivity_W_per_m_K": null}, "structure": {"cell": {"a": 8.911, "b": 4.275, "c": 14.072}, "sites": [["Tl", "4c", 0.0601, 0.25, 0.1704], ["Hg", "4c", 0.3268, 0.25, 0.95], ["Cl", "4c", 0.2201, 0.25, 0.7909], ["Cl", "4c", 0.3441, 0.25, 0.5134], ["Cl", "4c", 0.4594, 0.25, 0.1044]], "relaxed_in": "r²SCAN+rVV10", "starting_structure": "a calculated one from the Materials Project"}, "ground_state": {"method": "r²SCAN+rVV10", "program": "dft", "energy_above_hull_meV_per_atom": 0, "magnetic_order": "none"}, "notes_on_the_results": {"notes": ["The conductivity isn't settled, since at 300 K the calculated widths of its phonons are on average 12.6% of their frequencies, and we trust this perturbation theory only up to 8%. The fitted force constants give no imaginary phonon.", "The solution itself came to 0.40 W/(m K), as a mean over directions. That and the figures below may be far off, and count as no values. In our tests, crystals that were too anharmonic mostly came out at 0.4 to 0.9 times their measured conductivities, but CuI at 4 times. The force constants were fitted to the forces in 70 randomly displaced supercells, with Born charges found by perturbation theory with r²SCAN.", "By direction, the solution came to 0.37 W/(m K) along a, 0.42 along b and 0.42 along c.", "The heat capacity is 1.50 MJ/(m³ K). In displacements as large as classical thermal motion's, the cubic forces are 26% of the harmonic ones. The strongest bonds set that figure, which says little of a loosely held atom. Over all the modes, most of which carry little heat, the phonons' widths are on average 12.6% of their frequencies. Four-phonon collisions make 21% of the scattering of those that carry the heat.", "Half of the heat is carried by phonons below 20 cm⁻¹, and nine tenths below 104, in a spectrum that reaches 285 and whose widest gap runs from 187 to 232. Half is carried by free paths of over 7.6 nm, in modes that hold 0.79% of the heat capacity. Half is carried by phonons that are faster than 1.1 km/s, and half by those that live longer than 6.4 ps. These medians follow whichever modes still carry the heat, so more scattering can raise them.", "By frequency, in steps of 20 cm⁻¹ from zero, the shares of the heat are 49, 30, 6, 1, 2, 3, 2 and 2%, with 3% above 160. By branch, counted from the lowest at each wavevector, the first 6 carry 28, 17, 11, 3, 12 and 1%, and the other 54 together 28%.", "These are the 8 modes with the largest shares of the heat on this mesh of 273 wavevectors, each with its number of equivalent wavevectors, its frequency, speed and lifetime, and their joint share: branch 5 at q = (0, 0, 1/3), ×2, 20 cm⁻¹, 2.4 km/s, 11 ps, 4.0%; branch 5 at q = (1/7, 0, 1/3), ×4, 23 cm⁻¹, 2.2 km/s, 7.2 ps, 3.1%; branch 3 at q = (1/7, 0, 0), ×2, 10 cm⁻¹, 1.8 km/s, 24 ps, 2.7%; branch 1 at q = (1/7, 1/13, 1/3), ×8, 12 cm⁻¹, 1.1 km/s, 16 ps, 2.7%; branch 1 at q = (1/7, 0, 1/3), ×4, 10 cm⁻¹, 1.1 km/s, 22 ps, 2.3%; branch 3 at q = (0, 1/13, 0), ×2, 12 cm⁻¹, 1.9 km/s, 15 ps, 2.3%; branch 1 at q = (0, 1/13, 0), ×2, 8 cm⁻¹, 1.3 km/s, 32 ps, 2.3%; branch 2 at q = (1/7, 1/13, 0), ×4, 10 cm⁻¹, 1.2 km/s, 21 ps, 2.3%. The modes nearest Γ also stand for the longer waves that the mesh misses, so their shares, and those of the lowest frequencies, depend on the mesh. The four-phonon rates are sampled at random, so the lifetime and share of a mode that is scattered mostly that way can be far off.", "It would be 16% higher without four-phonon scattering, the same with one isotope of each element, and the same by relaxation times, which treat every collision as resisting the flow. Tunnelling between modes gives 44% of it, or 0.18 W/(m K), which is left out of the shares of the heat above. Our own correction for the longest sound waves, which phono3py's mesh samples poorly, gives 9% of the conductivity. In grains of 100 nm, whose walls scatter every phonon, it is 0.38 W/(m K), or 95% as much. That includes 0.18 W/(m K) of tunnelling, which was calculated again with the walls' scattering added to the modes' widths. Of the heat in those grains, tunnelling aside, half is carried below 20 cm⁻¹ and nine tenths below 111, and the lowest three branches carry 53%. With tunnelling, the conductivity within such a grain is 0.35 W/(m K) along a, 0.40 along b and 0.38 along c. Tunnelling isn't calculated again for the mean values without four-phonon scattering and with one isotope of each element, but is held at 0.18 W/(m K).", "By the fitted force constants, the lowest optical mode at Γ is 22 cm⁻¹, moving the atoms mostly along b, with 70% of its kinetic energy on Hg, 20% on Tl and 10% on Cl; and the lowest mode of the waves that double the cell, at q = (0, 0, 1/2), is 14 cm⁻¹, moving the atoms mostly along a, with 43% of its kinetic energy on Tl, 40% on Hg and 18% on Cl. Under 40 cm⁻¹ the fit can be off by tens of cm⁻¹, and can hide a weak instability. A mode can be low because its atoms are heavy, so these shares needn't show which atom is held most loosely.", "At 300 K its phonons are strongly damped. Heat then also shifts their frequencies, which is left out, and can change the value by a third or more.", "A separate calculation of its harmonic spectrum, by frozen waves, found no imaginary mode at its own wavevectors."]}, "run_times": {"this_property": ["Drawing of randomly displaced supercells: 1 s on 4 vCPUs (AMD EPYC).", "r²SCAN+rVV10 single point, 74 runs: from 7 s (80 atoms, 2 k-points) to 33 s (100 atoms, 4 k-points) on 16 vCPUs, summing to 18 min.", "r²SCAN DFPT permittivity and Born charges with their ground state (20 atoms, 36 k-points, further k-points of its own for the field's response): 20 s on 16 vCPUs (AMD EPYC).", "phono3py and FourPhonon, phonon Boltzmann transport with three-phonon scattering and randomly sampled four-phonon processes, after a fit of force constants to given forces (20 atoms, 273 three-phonon q-points): 4.6 min on 16 vCPUs (AMD EPYC).", "Together these used 6.2 vCPU-hours."]}}